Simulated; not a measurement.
{"formula": "YAu8Al4", "space_group": "I4/mmm", "property": "Bader charges", "method": {"name": "r²SCAN, with Bader's analysis of the density", "program": "our DFT code", "known_error": "In our tests on over 100 crystals, our DFT code's and VASP's mean charges of an element differed by 0.01 e in the median, and by about 0.3 e at most, in perchlorates, where our DFT code's match a calculation with all the electrons."}, "notes": ["Sites are numbered by element in the order of the structure's list, and are given only where an element's atoms differ by 0.05 e or more.", "A Bader charge is not an oxidation state: in a salt it's usually smaller, and in an alloy it also counts how the atoms share the space.", "Our own script averages the atoms' charges, and gives any maximum of the density on a bond between two like atoms of a non-metal or metalloid to those atoms.", "Electrons between the atoms, as in an electride, count as an atom's unless the density has a maximum there.", "The values leave out spin–orbit coupling."], "structure": {"cell": {"a": 9.099, "c": 5.527}, "sites": [["Y", "2a", 0, 0, 0], ["Au", "8i", 0.3246, 0, 0], ["Au", "8j", 0.2804, 0.5, 0], ["Al", "8f", 0.25, 0.25, 0.25]], "relaxed_in": "r²SCAN", "starting_structure": "a calculated one from the Alexandria database"}, "values": {"mean_charges_e": {"Y": 1.89, "Au": -1.16, "Al": 1.86}, "charges_of_unlike_sites_e": {"Au1": -1.12, "Au2": -1.21}, "mean_basin_volumes_Å3": {"Y": 14.8, "Au": 23.4, "Al": 6.7}}, "ground_state": {"method": "r²SCAN", "program": "our DFT code", "energy_above_hull_meV_per_atom": 19, "magnetic_order": "none"}, "run_times": {"this_property": ["Our DFT code, r²SCAN single point with Bader charges (13 atoms, 384 k-points): 36 s on 4 vCPUs (AMD EPYC)."]}}